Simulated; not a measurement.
{"formula": "Eu9MgB20O41S2", "space_group": "P6_3/m", "property": "a calculation that gave no result", "of": "relaxed structure and ground state", "method": {"name": "B3LYP", "program": "dft", "in_general": "The crystal is relaxed with density functional theory in a plane-wave PAW code, using B3LYP, a hybrid functional that was fitted to molecules, with a fifth of exact exchange, with spin. DFT starts from a learned potential's guess (PET-MAD or PET-OMat) where that lies near the starting structure, and from the starting structure too where the guess goes far. A few collinear magnetic orders are tried wherever a moment survives, and the relaxation keeps the starting symmetry unless such an order lowers it. All this is at 0 K, for perfectly ordered crystals, without zero-point energy, spin–orbit coupling, a Hubbard U or long-range dispersion forces. Here r²SCAN relaxes each crystal first and searches its magnetic orders. B3LYP then relaxes it again on a coarser k-mesh, and its energy is corrected to the usual mesh by the change that r²SCAN shows between the two. In HSE06, where we tested it, that leaves an error of about 2 meV per atom in an insulator, and up to 20 in a metal. Where both functionals give a crystal no moments and a gap of over 0.15 eV, and r²SCAN shows that the coarser mesh displaces its structure, that is corrected in the same way."}, "notes": ["Its times may leave out other runs that it had begun."], "structure": {"relaxed_in": null, "starting_structure": "a measured one from the Crystallography Open Database", "before_relaxation": {"space_group": "P6_3/m", "cell": {"a": 8.271, "c": 24.919}, "sites": [["Eu", "6h", 0.0898, 0.3155, 0.25], ["Eu", "12i", 0.1081, 0.7729, 0.6038], ["Mg", "2b", 0, 0, 0], ["B", "4f", "1/3", "2/3", 0.5313], ["B", "12i", 0.1357, 0.5019, 0.6999], ["B", "12i", 0.1386, 0.7328, 0.0377], ["B", "12i", 0.1447, 0.628, 0.1318], ["O", "4f", "1/3", "2/3", 0.5886], ["O", "6h", 0.4254, 0.3911, 0.25], ["O", "12i", 0.0259, 0.3968, 0.6538], ["O", "12i", 0.0858, 0.8592, 0.0527], ["O", "12i", 0.1127, 0.5926, 0.0728], ["O", "12i", 0.1796, 0.6971, 0.6939], ["O", "12i", 0.1845, 0.4806, 0.1484], ["O", "12i", 0.2042, 0.734, 0.5132], ["S", "4e", 0, 0, 0.1711]]}}, "notes_on_the_results": {"notes": ["It was stopped before it finished."]}, "run_times": {"this_calculation": ["The learned potential PET-OMat, first guess at the structure, which DFT may not use (146 atoms): 31 s on 4 vCPUs (AMD EPYC).", "r²SCAN single point, 83 runs (146 atoms, spin-polarised): from 46 s (9 k-points) to 13 min (32 k-points, light settings) on 16 vCPUs, summing to 7.5 h.", "r²SCAN relaxation, 2 runs (146 atoms, spin-polarised, 7 steps): 4.0 min (32 k-points) and 4.7 min (50 k-points) on 16 vCPUs (AMD EPYC).", "r²SCAN+U single point, 79 runs (146 atoms, spin-polarised): from 43 s (9 k-points, light settings) to 23 min (32 k-points, light settings) on 16 vCPUs, summing to 13 h.", "r²SCAN+U search for the lowest filling of the orbitals (146 atoms, 4 k-points, spin-polarised, light settings): 47 min on 32 vCPUs (AMD EPYC).", "r²SCAN+U search for the lowest filling of the orbitals (146 atoms, 4 k-points, spin-polarised, light settings): 4.2 min on 16 vCPUs (Intel Xeon).", "r²SCAN+U single point, 2 runs (146 atoms, spin-polarised, light settings): 4.4 min (9 k-points) and 5.9 min (32 k-points) on 16 vCPUs.", "r²SCAN+U single point, 2 runs (146 atoms, 72 k-points, spin-polarised): 19 to 34 min each on 32 vCPUs (AMD EPYC).", "r²SCAN+U single point, with its SCF unconverged, 3 runs (146 atoms, 72 k-points, spin-polarised): 68 min to 4.3 h each on 32 vCPUs (Intel Xeon), summing to 7.5 h.", "r²SCAN+U single point, out of memory, 3 runs (146 atoms, 72 k-points, spin-polarised): 15 to 59 s each on 32 vCPUs, summing to 90 s.", "B3LYP single point, 2 runs (146 atoms, 4 k-points, spin-polarised): 3.2 to 4.6 h each on 32 vCPUs.", "PBEsol+U single point, 2 runs (146 atoms, 4 k-points, spin-polarised): 33 to 34 min each on 16 vCPUs (Intel Xeon).", "PBEsol+U search for the lowest filling of the orbitals, 2 runs (146 atoms, 4 k-points, spin-polarised, light settings): 20 to 25 min each on 32 vCPUs (AMD EPYC).", "PBEsol+U single point, 2 runs (146 atoms, 4 k-points, spin-polarised): 37 to 67 s each on 16 vCPUs.", "B3LYP single point, with its SCF unconverged, 2 runs (146 atoms, 4 k-points, spin-polarised): 12 to 13 min each on 32 vCPUs.", "B3LYP single point, unfinished, 2 runs (146 atoms, 4 k-points, spin-polarised): 10 h each on 32 vCPUs.", "PBEsol+U single point, with its SCF unconverged (146 atoms, 4 k-points, spin-polarised): 4.5 min on 16 vCPUs (Intel Xeon).", "B3LYP relaxation, unfinished (146 atoms, 4 k-points, spin-polarised): 10 h on 32 vCPUs (AMD EPYC).", "Together these used 1894 vCPU-hours."]}}